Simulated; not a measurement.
{"formula": "Li2(N2H4)(BH4)2", "space_group": "P2_12_12_1", "property": "band gap under pressure", "method": {"name": "r²SCAN+rVV10, from cells of slightly less and more volume with the shape and atoms relaxed, at 0 K", "program": "dft", "known_error": "In our tests of r²SCAN on nine mostly stiff crystals without moments, the gap's dE/d ln V was on average 1.0 eV from the measured one and its dE/dP 7 meV per GPa, though a soft crystal's error per GPa can be many times that."}, "notes": ["Its molecules, chains or layers are only weakly bound to one another, so the modulus, and any slope per GPa, is rough.", "The remaining notes are on the crystal's structure and ground state.", "The gap in r²SCAN+rVV10 is typically 20 to 30% too narrow, by our tests."], "caution": "Some of these results are doubtful; see the notes after them.", "values": {"gap_slope_with_pressure_meV_per_GPa": null, "gap_slope_with_log_volume_eV": null, "least_direct_gap_slope_with_log_volume_eV": null, "hydrostatic_bulk_modulus_GPa": 15.2}, "structure": {"cell": {"a": 6.72, "b": 7.398, "c": 11.429}, "sites": [["Li", "4a", 0.2505, 0.0928, 0.2324], ["Li", "4a", 0.2384, 0.5822, 0.2572], ["B", "4a", -0.005, 0.9394, 0.8905], ["B", "4a", 0.0038, 0.8449, 0.2798], ["N", "4a", 0.0854, 0.963, 0.584], ["N", "4a", 0.1154, 0.392, 0.9125], ["H", "4a", -0.0073, 0.0445, 0.8072], ["H", "4a", 0.0068, 0.9869, 0.3345], ["H", "4a", 0.0241, 0.0216, 0.9808], ["H", "4a", -0.0006, 0.7211, 0.3502], ["H", "4a", 0.0718, 0.0998, 0.592], ["H", "4a", 0.1009, 0.2561, 0.9244], ["H", "4a", 0.1657, 0.3624, 0.6013], ["H", "4a", 0.1405, 0.3388, 0.285], ["H", "4a", 0.1442, 0.9441, 0.5027], ["H", "4a", 0.1502, 0.8339, 0.2172], ["H", "4a", 0.1253, 0.8253, 0.878], ["H", "4a", 0.195, 0.4396, 0.9821]], "relaxed_in": "r²SCAN+rVV10", "starting_structure": "a measured one from the Crystallography Open Database"}, "ground_state": {"method": "r²SCAN+rVV10", "program": "dft", "energy_above_hull_meV_per_atom": 121, "band_gap_eV": 6.61, "magnetic_order": "none"}, "notes_on_the_results": {"notes": ["With 2% less and more volume (steps of 0.02 in ln V), and the shape and atoms relaxed, the pressure changes by +0.32 and −0.29 GPa, which is a bulk modulus of 15.2 GPa. Each 1% of volume changes a by 0.18%, b by 0.28% and c by 0.55%.", "The r²SCAN+rVV10 gap changes by −20 meV when squeezed and by −30 meV when stretched. Those make no single slope. The squeezed side alone gives a dE/d ln V of 1.01 eV and the stretched side −1.49, and neither counts as a result.", "The least direct gap changes by −18 meV when squeezed and by −28 meV when stretched. Those make no single slope. The squeezed side alone gives a dE/d ln V of 0.92 eV and the stretched side −1.39, and neither counts as a result.", "The remaining notes are on the crystal's structure and ground state.", "The crystal's relaxation moved far from the starting structure.", "Its volume ends 10% smaller than in the measured structure from which it began. The calculation leaves out thermal and zero-point expansion."]}, "run_times": {"this_property": ["r²SCAN+rVV10 relaxation in a fixed cell, 8 runs (72 atoms, 90 k-points): from 29 s (1 step) to 75 s (7 steps) on 16 vCPUs (AMD EPYC), summing to 6.4 min.", "r²SCAN+rVV10 single point with band energies, 3 runs (72 atoms, 18 k-points, bands at 35 k-points): 19 to 23 s each on 16 vCPUs (AMD EPYC), summing to 63 s.", "Together these used 2.0 vCPU-hours."]}}